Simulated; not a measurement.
{"material": "amorphous Ga₀.₉Sc₀.₁O₁.₅ on GaN", "family": "amorphous insulators on GaN and silicon carbide", "design": {"channel": "GaN", "host": "Ga", "guest": "Sc", "share": 0.1, "nitrogen": 0}, "what": "one periodic stack of amorphous Ga₀.₉Sc₀.₁O₁.₅ and GaN(0001), with two interfaces", "formula": "Ga165Sc5H18N120O84", "method": "Quenched from the melt with the learned potential PET-MAD, and partly relaxed in r²SCAN with the channel's inner planes held. The barriers use this stack's line-up, HSE06 edges for the channel, and dielectric-dependent PBE0 edges for the vibrating glass. The channel is two mirrored halves, whose backs are capped with hydrogen and face each other across a gap.", "check_against_measurements": {"summary": "Barriers for holes were compared with 18 photoemission values from three groups, mostly of simple oxides on GaN. A change of insulator within one group's values was 0.63 eV off, against 1.03 eV for predicting no change, but among the metal oxides alone it was hardly better than predicting no change. Barriers for electrons failed the same check (1.6 eV off, no better than no change), and oxynitrides, the interface's own dipole and the other properties are unchecked.", "properties": {"barrier for holes": {"bar": "missed, with an error in a change of 0.63 eV, where 0.5 was allowed and predicting no change gives 1.03", "least_change_taken_as_resolved": "0.65 eV"}}, "failed": {"barrier for electrons": "an error in a change of 1.63 eV, against a bar of 0.50 and 1.60 for predicting no change"}}, "known_limit": "Against 12 measured cases on GaN and SiC, ten of this method's conduction edges were within about 0.8 eV, as often high as low. MgO's was about 3 eV too low, and that of an oxide of Al and Ti 1.5 eV too high. So a change in the barrier for electrons between insulators was no better than predicting none.", "caveats": ["By our own rule, a cell is partly crystallised if its cations' strongest Bragg peak is over half a perfect crystal's. Glassy ones have 0.15 to 0.4 of it, and some lie between.", "The hybrid's gaps of these glasses can miss those of real films by about 2 eV either way. Silica's is 9.9 eV against a measured 8.9 (Afanas'ev and Stesmans, 2000), and MgO's barriers on GaN are 2.3 eV for holes and 0.1 for electrons, against a measured 1.2 and 2.8 (Supardan and colleagues, 2019)."], "against_photoemission": "This very pair wasn't compared. In the check's Ga₂O₃ on GaN, the insulator's conduction edge over the channel's valence edge is 0.38 eV below one group's measured value, and the barrier for holes is within 0.1 eV of one group's measured value. This design may miss by another amount.", "quench_ps": 14.1, "partly_crystallised": false, "strongest_bragg_peak_of_the_cations": 0.204, "barriers_ev": {"electrons": 0.395, "holes": 1.317}, "r2scan_gap_at_one_k_point_ev": 2.409, "largest_force_left_ev_angstrom": 0.093, "structure_from_learned_potential": {"lattice_angstrom": [[9.567, 5.524, 0.0], [-9.567, 5.524, 0.0], [0.0, 0.0, 46.324]], "sites_fractional": [["Ga", 0.9978, 0.4974, 0.6029], ["Ga", 0.1617, 0.8279, 0.6056], ["Ga", 0.9947, 0.9962, 0.6077], ["Ga", 0.1593, 0.322, 0.6028], ["Ga", 0.3301, 0.6654, 0.6049], ["Ga", 0.3289, 0.1572, 0.6052], ["Ga", 0.4877, 0.4905, 0.6087], ["Ga", 0.6639, 0.8293, 0.6082], ["Ga", 0.5031, 0.9988, 0.6063], ["Ga", 0.6645, 0.3296, 0.6048], ["Ga", 0.8286, 0.6653, 0.603], ["Ga", 0.8297, 0.1632, 0.6064], ["N", 0.1643, 0.6648, 0.5908], ["N", 0.3329, 0.9927, 0.5924], ["N", 0.1634, 0.1547, 0.5902], ["N", 0.327, 0.4954, 0.5923], ["N", 0.5001, 0.8305, 0.5923], ["N", 0.4959, 0.3293, 0.5931], ["N", 0.6555, 0.6588, 0.593], ["N", 0.8285, 0.9957, 0.5925], ["N", 0.6659, 0.1654, 0.5914], ["N", 0.8293, 0.4976, 0.5909], ["N", 0.9976, 0.8323, 0.5919], ["N", 0.9948, 0.329, 0.5912], ["Ga", 0.1669, 0.6671, 0.5491], ["Ga", 0.3337, 0.999, 0.55], ["Ga", 0.1659, 0.1639, 0.5491], ["Ga", 0.3333, 0.4998, 0.5499], ["Ga", 0.5009, 0.8335, 0.5501], ["Ga", 0.4994, 0.3334, 0.5503], ["Ga", 0.6639, 0.6657, 0.5503], ["Ga", 0.8328, 0.9992, 0.5504], ["Ga", 0.6669, 0.1663, 0.5496], ["Ga", 0.8326, 0.4996, 0.549], ["Ga", 0.0004, 0.8344, 0.5497], ["Ga", 0.9988, 0.3322, 0.5492], ["N", 0.0, 0.5, 0.5358], ["N", 0.1667, 0.8333, 0.5358], ["N", 0.0, 0.0, 0.5358], ["N", 0.1667, 0.3333, 0.5358], ["N", 0.3333, 0.6667, 0.5358], ["N", 0.3333, 0.1667, 0.5358], ["N", 0.5, 0.5, 0.5358], ["N", 0.6667, 0.8333, 0.5358], ["N", 0.5, 0.0, 0.5358], ["N", 0.6667, 0.3333, 0.5358], ["N", 0.8333, 0.6667, 0.5358], ["N", 0.8333, 0.1667, 0.5358], ["Ga", 0.0, 0.5, 0.4936], ["Ga", 0.1667, 0.8333, 0.4936], ["Ga", 0.0, 0.0, 0.4936], ["Ga", 0.1667, 0.3333, 0.4936], ["Ga", 0.3333, 0.6667, 0.4936], ["Ga", 0.3333, 0.1667, 0.4936], ["Ga", 0.5, 0.5, 0.4936], ["Ga", 0.6667, 0.8333, 0.4936], ["Ga", 0.5, 0.0, 0.4936], ["Ga", 0.6667, 0.3333, 0.4936], ["Ga", 0.8333, 0.6667, 0.4936], ["Ga", 0.8333, 0.1667, 0.4936], ["N", 0.1667, 0.6667, 0.4797], ["N", 0.3333, 1.0, 0.4797], ["N", 0.1667, 0.1667, 0.4797], ["N", 0.3333, 0.5, 0.4797], ["N", 0.5, 0.8333, 0.4797], ["N", 0.5, 0.3333, 0.4797], ["N", 0.6667, 0.6667, 0.4797], ["N", 0.8333, 1.0, 0.4797], ["N", 0.6667, 0.1667, 0.4797], ["N", 0.8333, 0.5, 0.4797], ["N", 0.0, 0.8333, 0.4797], ["N", 1.0, 0.3333, 0.4797], ["Ga", 0.1667, 0.6667, 0.4375], ["Ga", 0.3333, 1.0, 0.4375], ["Ga", 0.1667, 0.1667, 0.4375], ["Ga", 0.3333, 0.5, 0.4375], ["Ga", 0.5, 0.8333, 0.4375], ["Ga", 0.5, 0.3333, 0.4375], ["Ga", 0.6667, 0.6667, 0.4375], ["Ga", 0.8333, 1.0, 0.4375], ["Ga", 0.6667, 0.1667, 0.4375], ["Ga", 0.8333, 0.5, 0.4375], ["Ga", 0.0, 0.8333, 0.4375], ["Ga", 1.0, 0.3333, 0.4375], ["N", 0.0, 0.5, 0.4237], ["N", 0.1667, 0.8333, 0.4237], ["N", 0.0, 0.0, 0.4237], ["N", 0.1667, 0.3333, 0.4237], ["N", 0.3333, 0.6667, 0.4237], ["N", 0.3333, 0.1667, 0.4237], ["N", 0.5, 0.5, 0.4237], ["N", 0.6667, 0.8333, 0.4237], ["N", 0.5, 0.0, 0.4237], ["N", 0.6667, 0.3333, 0.4237], ["N", 0.8333, 0.6667, 0.4237], ["N", 0.8333, 0.1667, 0.4237], ["Ga", 0.0, 0.5, 0.3814], ["Ga", 0.1667, 0.8333, 0.3814], ["Ga", 0.0, 0.0, 0.3814], ["Ga", 0.1667, 0.3333, 0.3814], ["Ga", 0.3333, 0.6667, 0.3814], ["Ga", 0.3333, 0.1667, 0.3814], ["Ga", 0.5, 0.5, 0.3814], ["Ga", 0.6667, 0.8333, 0.3814], ["Ga", 0.5, 0.0, 0.3814], ["Ga", 0.6667, 0.3333, 0.3814], ["Ga", 0.8333, 0.6667, 0.3814], ["Ga", 0.8333, 0.1667, 0.3814], ["N", 0.1667, 0.6667, 0.3676], ["N", 0.3333, 1.0, 0.3676], ["N", 0.1667, 0.1667, 0.3676], ["N", 0.3333, 0.5, 0.3676], ["N", 0.5, 0.8333, 0.3676], ["N", 0.5, 0.3333, 0.3676], ["N", 0.6667, 0.6667, 0.3676], ["N", 0.8333, 1.0, 0.3676], ["N", 0.6667, 0.1667, 0.3676], ["N", 0.8333, 0.5, 0.3676], ["N", 0.0, 0.8333, 0.3676], ["N", 1.0, 0.3333, 0.3676], ["H", 0.3333, 1.0, 0.3456], ["H", 0.1667, 0.1667, 0.3456], ["H", 0.3333, 0.5, 0.3456], ["H", 0.5, 0.8333, 0.3456], ["H", 0.6667, 0.6667, 0.3456], ["H", 0.6667, 0.1667, 0.3456], ["H", 0.8333, 0.5, 0.3456], ["H", 0.0, 0.8333, 0.3456], ["H", 1.0, 0.3333, 0.3456], ["Ga", 0.0043, 0.5016, 0.0006], ["Ga", 0.1687, 0.8343, 0.9994], ["Ga", 0.0042, 0.0018, 0.0002], ["Ga", 0.1758, 0.3376, 0.9998], ["Ga", 0.3381, 0.6707, 0.9983], ["Ga", 0.3391, 0.1679, 0.0004], ["Ga", 0.5063, 0.5058, 0.9976], ["Ga", 0.6707, 0.8371, 0.0006], ["Ga", 0.502, 0.0008, 0.0003], ["Ga", 0.6723, 0.3345, 0.0004], ["Ga", 0.8366, 0.6681, 0.001], ["Ga", 0.8391, 0.1671, 0.0014], ["N", 0.1713, 0.6669, 0.0135], ["N", 0.335, 0.0003, 0.0141], ["N", 0.173, 0.1696, 0.0139], ["N", 0.3414, 0.506, 0.0131], ["N", 0.5028, 0.8352, 0.0136], ["N", 0.5059, 0.339, 0.0125], ["N", 0.6695, 0.6684, 0.0135], ["N", 0.8371, 0.0008, 0.0147], ["N", 0.67, 0.167, 0.0143], ["N", 0.8366, 0.5007, 0.0143], ["N", 0.0019, 0.8348, 0.0143], ["N", 0.0078, 0.3366, 0.0137], ["Ga", 0.1678, 0.6668, 0.0556], ["Ga", 0.3332, 0.9997, 0.056], ["Ga", 0.1675, 0.1671, 0.0559], ["Ga", 0.3349, 0.5014, 0.0554], ["Ga", 0.5, 0.8333, 0.0558], ["Ga", 0.5009, 0.3348, 0.0554], ["Ga", 0.6666, 0.6665, 0.0558], ["Ga", 0.8339, 0.9999, 0.0563], ["Ga", 0.6669, 0.1664, 0.0562], ["Ga", 0.8337, 0.5, 0.0562], ["Ga", 0.0005, 0.8338, 0.056], ["Ga", 0.0016, 0.3341, 0.056], ["N", 0.0, 0.5, 0.0699], ["N", 0.1667, 0.8333, 0.0699], ["N", 0.0, 0.0, 0.0699], ["N", 0.1667, 0.3333, 0.0699], ["N", 0.3333, 0.6667, 0.0699], ["N", 0.3333, 0.1667, 0.0699], ["N", 0.5, 0.5, 0.0699], ["N", 0.6667, 0.8333, 0.0699], ["N", 0.5, 0.0, 0.0699], ["N", 0.6667, 0.3333, 0.0699], ["N", 0.8333, 0.6667, 0.0699], ["N", 0.8333, 0.1667, 0.0699], ["Ga", 0.0, 0.5, 0.1121], ["Ga", 0.1667, 0.8333, 0.1121], ["Ga", 0.0, 0.0, 0.1121], ["Ga", 0.1667, 0.3333, 0.1121], ["Ga", 0.3333, 0.6667, 0.1121], ["Ga", 0.3333, 0.1667, 0.1121], ["Ga", 0.5, 0.5, 0.1121], ["Ga", 0.6667, 0.8333, 0.1121], ["Ga", 0.5, 0.0, 0.1121], ["Ga", 0.6667, 0.3333, 0.1121], ["Ga", 0.8333, 0.6667, 0.1121], ["Ga", 0.8333, 0.1667, 0.1121], ["N", 0.1667, 0.6667, 0.1259], ["N", 0.3333, 1.0, 0.1259], ["N", 0.1667, 0.1667, 0.1259], ["N", 0.3333, 0.5, 0.1259], ["N", 0.5, 0.8333, 0.1259], ["N", 0.5, 0.3333, 0.1259], ["N", 0.6667, 0.6667, 0.1259], ["N", 0.8333, 1.0, 0.1259], ["N", 0.6667, 0.1667, 0.1259], ["N", 0.8333, 0.5, 0.1259], ["N", 0.0, 0.8333, 0.1259], ["N", 1.0, 0.3333, 0.1259], ["Ga", 0.1667, 0.6667, 0.1682], ["Ga", 0.3333, 1.0, 0.1682], ["Ga", 0.1667, 0.1667, 0.1682], ["Ga", 0.3333, 0.5, 0.1682], ["Ga", 0.5, 0.8333, 0.1682], ["Ga", 0.5, 0.3333, 0.1682], ["Ga", 0.6667, 0.6667, 0.1682], ["Ga", 0.8333, 1.0, 0.1682], ["Ga", 0.6667, 0.1667, 0.1682], ["Ga", 0.8333, 0.5, 0.1682], ["Ga", 0.0, 0.8333, 0.1682], ["Ga", 1.0, 0.3333, 0.1682], ["N", 0.0, 0.5, 0.182], ["N", 0.1667, 0.8333, 0.182], ["N", 0.0, 0.0, 0.182], ["N", 0.1667, 0.3333, 0.182], ["N", 0.3333, 0.6667, 0.182], ["N", 0.3333, 0.1667, 0.182], ["N", 0.5, 0.5, 0.182], ["N", 0.6667, 0.8333, 0.182], ["N", 0.5, 0.0, 0.182], ["N", 0.6667, 0.3333, 0.182], ["N", 0.8333, 0.6667, 0.182], ["N", 0.8333, 0.1667, 0.182], ["Ga", 0.0, 0.5, 0.2243], ["Ga", 0.1667, 0.8333, 0.2243], ["Ga", 0.0, 0.0, 0.2243], ["Ga", 0.1667, 0.3333, 0.2243], ["Ga", 0.3333, 0.6667, 0.2243], ["Ga", 0.3333, 0.1667, 0.2243], ["Ga", 0.5, 0.5, 0.2243], ["Ga", 0.6667, 0.8333, 0.2243], ["Ga", 0.5, 0.0, 0.2243], ["Ga", 0.6667, 0.3333, 0.2243], ["Ga", 0.8333, 0.6667, 0.2243], ["Ga", 0.8333, 0.1667, 0.2243], ["N", 0.1667, 0.6667, 0.2381], ["N", 0.3333, 1.0, 0.2381], ["N", 0.1667, 0.1667, 0.2381], ["N", 0.3333, 0.5, 0.2381], ["N", 0.5, 0.8333, 0.2381], ["N", 0.5, 0.3333, 0.2381], ["N", 0.6667, 0.6667, 0.2381], ["N", 0.8333, 1.0, 0.2381], ["N", 0.6667, 0.1667, 0.2381], ["N", 0.8333, 0.5, 0.2381], ["N", 0.0, 0.8333, 0.2381], ["N", 1.0, 0.3333, 0.2381], ["H", 0.3333, 1.0, 0.2601], ["H", 0.1667, 0.1667, 0.2601], ["H", 0.3333, 0.5, 0.2601], ["H", 0.5, 0.8333, 0.2601], ["H", 0.6667, 0.6667, 0.2601], ["H", 0.6667, 0.1667, 0.2601], ["H", 0.8333, 0.5, 0.2601], ["H", 0.0, 0.8333, 0.2601], ["H", 1.0, 0.3333, 0.2601], ["O", 0.2038, 0.4171, 0.8098], ["Ga", 0.7453, 0.3001, 0.8227], ["Ga", 0.2509, 0.9748, 0.6698], ["O", 0.8268, 0.6536, 0.9607], ["O", 0.6509, 0.4307, 0.735], ["O", 0.014, 0.0294, 0.9613], ["O", 0.9756, 0.4941, 0.9602], ["O", 0.1238, 0.9443, 0.8971], ["O", 0.4823, 0.9385, 0.7536], ["O", 0.6941, 0.7913, 0.8437], ["O", 0.357, 0.6752, 0.9579], ["O", 0.8306, 0.1655, 0.6467], ["Ga", 0.2236, 0.2891, 0.7233], ["O", 0.3334, 0.8842, 0.6891], ["Ga", 0.8354, 0.5117, 0.6567], ["O", 0.5427, 0.1655, 0.9063], ["O", 0.3996, 0.1187, 0.7393], ["Ga", 0.8214, 0.9971, 0.8476], ["O", 0.8216, 0.8167, 0.9158], ["Ga", 0.1416, 0.6736, 0.8835], ["Ga", 0.9524, 0.802, 0.7716], ["O", 0.5405, 0.0141, 0.6454], ["O", 0.5054, 0.4095, 0.8672], ["Ga", 0.6513, 0.4919, 0.7743], ["O", 0.9024, 0.9188, 0.7538], ["Ga", 0.9963, 0.6676, 0.946], ["O", 0.6827, 0.8437, 0.9606], ["Ga", 0.3375, 0.3702, 0.8802], ["Ga", 0.8093, 0.796, 0.6666], ["Ga", 0.8572, 0.0141, 0.7786], ["O", 0.3354, 0.8747, 0.8069], ["Ga", 0.6251, 0.0366, 0.7777], ["Ga", 0.3544, 0.5229, 0.9405], ["O", 0.1389, 0.2788, 0.6893], ["O", 0.1625, 0.8001, 0.8537], ["Ga", 0.4558, 0.0041, 0.7172], ["Sc", 0.0448, 0.3301, 0.8898], ["O", 0.9479, 0.9705, 0.6472], ["O", 0.3951, 0.3502, 0.7014], ["O", 0.8989, 0.0458, 0.7], ["O", 0.7934, 0.1148, 0.7568], ["Ga", 0.2558, 0.0739, 0.7654], ["O", 0.6102, 0.9809, 0.7016], ["O", 0.999, 0.5238, 0.6425], ["O", 0.9681, 0.4305, 0.7495], ["O", 0.947, 0.954, 0.8645], ["O", 0.6864, 0.2693, 0.8598], ["O", 0.8296, 0.6388, 0.7557], ["Ga", 0.1619, 0.6589, 0.6616], ["O", 0.9185, 0.3287, 0.8112], ["O", 0.8214, 0.6593, 0.6429], ["O", 0.8646, 0.5318, 0.6951], ["Ga", 0.696, 0.6967, 0.9423], ["O", 0.4226, 0.682, 0.8408], ["O", 0.6668, 0.6309, 0.6902], ["Ga", 0.7859, 0.6847, 0.8325], ["Ga", 0.5539, 0.7866, 0.8704], ["O", 0.0256, 0.1552, 0.9119], ["O", 0.4195, 0.6507, 0.6969], ["Ga", 0.8382, 0.32, 0.9455], ["O", 0.5409, 0.1738, 0.6934], ["O", 0.8652, 0.3065, 0.9073], ["O", 0.3198, 0.8225, 0.8991], ["Ga", 0.7833, 0.0977, 0.717], ["O", 0.3072, 0.1288, 0.8019], ["Ga", 0.7116, 0.1452, 0.8865], ["O", 0.6514, 0.8057, 0.6489], ["Ga", 0.4119, 0.0642, 0.8169], ["O", 0.4891, 0.9986, 0.9604], ["O", 0.4265, 0.4431, 0.6478], ["O", 0.525, 0.5403, 0.9557], ["O", 0.1295, 0.5222, 0.8645], ["O", 0.3556, 0.1713, 0.9601], ["O", 0.8539, 0.1764, 0.962], ["Ga", 0.5652, 0.7298, 0.8101], ["O", 0.1167, 0.6204, 0.8045], ["O", 0.2479, 0.4427, 0.743], ["Sc", 0.1869, 0.1741, 0.9403], ["Ga", 0.9552, 0.4748, 0.7852], ["Ga", 0.9339, 0.7925, 0.8884], ["Ga", 0.5071, 0.283, 0.7184], ["Ga", 0.1047, 0.0957, 0.8815], ["O", 0.1451, 0.1315, 0.7454], ["O", 0.1258, 0.2508, 0.639], ["O", 0.9132, 0.8036, 0.7007], ["O", 0.5187, 0.7181, 0.9069], ["O", 0.1624, 0.2687, 0.8592], ["O", 0.9032, 0.1937, 0.8602], ["Ga", 0.5046, 0.1606, 0.9446], ["Ga", 0.2637, 0.5922, 0.7205], ["O", 0.2671, 0.4493, 0.9057], ["O", 0.3266, 0.6917, 0.6444], ["O", 0.3184, 0.138, 0.6455], ["O", 0.1757, 0.0539, 0.6926], ["O", 0.1208, 0.545, 0.6939], ["Ga", 0.0383, 0.2654, 0.8268], ["Ga", 0.9739, 0.1462, 0.6647], ["O", 0.8362, 0.6419, 0.8651], ["O", 0.0028, 0.6621, 0.9069], ["O", 0.9542, 0.7793, 0.8111], ["O", 0.1427, 0.8787, 0.7716], ["Ga", 0.2766, 0.9463, 0.8802], ["Ga", 0.4826, 0.5361, 0.6832], ["Ga", 0.2329, 0.5795, 0.8296], ["O", 0.2246, 0.3538, 0.9608], ["O", 0.5978, 0.1424, 0.8042], ["Ga", 0.3394, 0.782, 0.773], ["O", 0.6729, 0.3083, 0.96], ["O", 0.9425, 0.0815, 0.813], ["O", 0.3964, 0.0872, 0.8563], ["Ga", 0.0154, 0.9836, 0.7161], ["O", 0.1483, 0.8114, 0.9612], ["O", 0.2885, 0.2054, 0.9007], ["Ga", 0.269, 0.2609, 0.6639], ["Ga", 0.3359, 0.4676, 0.779], ["Sc", 0.4985, 0.837, 0.6698], ["O", 0.4545, 0.4053, 0.7721], ["Sc", 0.4834, 0.8541, 0.93], ["Ga", 0.5232, 0.2593, 0.8749], ["O", 0.6964, 0.3376, 0.6449], ["O", 0.6723, 0.9118, 0.7943], ["O", 0.8245, 0.2599, 0.6979], ["O", 0.6579, 0.6274, 0.8023], ["O", 0.7725, 0.4466, 0.7981], ["Ga", 0.1347, 0.7976, 0.8134], ["Ga", 0.9447, 0.438, 0.7119], ["Ga", 0.785, 0.6158, 0.7169], ["Sc", 0.8453, 0.0114, 0.9354], ["O", 0.1532, 0.8162, 0.6463], ["Ga", 0.6763, 0.1788, 0.6667], ["O", 0.6803, 0.0147, 0.9162], ["O", 0.2321, 0.7035, 0.7429], ["O", 0.6479, 0.9807, 0.8606], ["O", 0.4112, 0.6622, 0.7845]]}, "structure_after_r2scan": {"lattice_angstrom": [[9.567, 5.524, 0.0], [-9.567, 5.524, 0.0], [0.0, 0.0, 46.324]], "sites_fractional": [["Ga", 0.9978, 0.4994, 0.6031], ["Ga", 0.1618, 0.83, 0.6057], ["Ga", 0.9942, 0.9979, 0.6077], ["Ga", 0.1591, 0.3237, 0.603], ["Ga", 0.3299, 0.6672, 0.6051], ["Ga", 0.3285, 0.1589, 0.6055], ["Ga", 0.4875, 0.492, 0.6087], ["Ga", 0.6635, 0.8307, 0.6082], ["Ga", 0.503, 0.0006, 0.6063], ["Ga", 0.6646, 0.3311, 0.6049], ["Ga", 0.8285, 0.6671, 0.6033], ["Ga", 0.8296, 0.1646, 0.6066], ["N", 0.1642, 0.6668, 0.5909], ["N", 0.3328, 0.9948, 0.5926], ["N", 0.1633, 0.1565, 0.5904], ["N", 0.3268, 0.497, 0.5925], ["N", 0.4999, 0.8321, 0.5924], ["N", 0.4957, 0.3306, 0.5932], ["N", 0.6555, 0.6602, 0.593], ["N", 0.828, 0.9971, 0.5925], ["N", 0.6661, 0.1669, 0.5915], ["N", 0.8293, 0.4994, 0.591], ["N", 0.9976, 0.834, 0.592], ["N", 0.9948, 0.3308, 0.5914], ["Ga", 0.167, 0.6673, 0.5492], ["Ga", 0.3336, 0.9992, 0.5501], ["Ga", 0.1659, 0.1639, 0.5492], ["Ga", 0.3332, 0.4999, 0.55], ["Ga", 0.501, 0.8337, 0.5502], ["Ga", 0.4994, 0.3334, 0.5503], ["Ga", 0.6639, 0.6659, 0.5504], ["Ga", 0.8327, 0.9993, 0.5504], ["Ga", 0.6669, 0.1664, 0.5497], ["Ga", 0.8326, 0.4997, 0.5491], ["Ga", 0.0005, 0.8347, 0.5498], ["Ga", 0.9987, 0.3323, 0.5493], ["N", 0.0, 0.5, 0.5358], ["N", 0.1667, 0.8333, 0.5358], ["N", 0.0, 0.0, 0.5358], ["N", 0.1667, 0.3333, 0.5358], ["N", 0.3333, 0.6667, 0.5358], ["N", 0.3333, 0.1667, 0.5358], ["N", 0.5, 0.5, 0.5358], ["N", 0.6667, 0.8333, 0.5358], ["N", 0.5, 0.0, 0.5358], ["N", 0.6667, 0.3333, 0.5358], ["N", 0.8333, 0.6667, 0.5358], ["N", 0.8333, 0.1667, 0.5358], ["Ga", 0.0, 0.5, 0.4936], ["Ga", 0.1667, 0.8333, 0.4936], ["Ga", 0.0, 0.0, 0.4936], ["Ga", 0.1667, 0.3333, 0.4936], ["Ga", 0.3333, 0.6667, 0.4936], ["Ga", 0.3333, 0.1667, 0.4936], ["Ga", 0.5, 0.5, 0.4936], ["Ga", 0.6667, 0.8333, 0.4936], ["Ga", 0.5, 0.0, 0.4936], ["Ga", 0.6667, 0.3333, 0.4936], ["Ga", 0.8333, 0.6667, 0.4936], ["Ga", 0.8333, 0.1667, 0.4936], ["N", 0.1667, 0.6667, 0.4797], ["N", 0.3333, 1.0, 0.4797], ["N", 0.1667, 0.1667, 0.4797], ["N", 0.3333, 0.5, 0.4797], ["N", 0.5, 0.8333, 0.4797], ["N", 0.5, 0.3333, 0.4797], ["N", 0.6667, 0.6667, 0.4797], ["N", 0.8333, 1.0, 0.4797], ["N", 0.6667, 0.1667, 0.4797], ["N", 0.8333, 0.5, 0.4797], ["N", 0.0, 0.8333, 0.4797], ["N", 1.0, 0.3333, 0.4797], ["Ga", 0.1667, 0.6667, 0.4375], ["Ga", 0.3333, 1.0, 0.4375], ["Ga", 0.1667, 0.1667, 0.4375], ["Ga", 0.3333, 0.5, 0.4375], ["Ga", 0.5, 0.8333, 0.4375], ["Ga", 0.5, 0.3333, 0.4375], ["Ga", 0.6667, 0.6667, 0.4375], ["Ga", 0.8333, 1.0, 0.4375], ["Ga", 0.6667, 0.1667, 0.4375], ["Ga", 0.8333, 0.5, 0.4375], ["Ga", 0.0, 0.8333, 0.4375], ["Ga", 1.0, 0.3333, 0.4375], ["N", 0.0, 0.5, 0.4237], ["N", 0.1667, 0.8333, 0.4237], ["N", 0.0, 0.0, 0.4237], ["N", 0.1667, 0.3333, 0.4237], ["N", 0.3333, 0.6667, 0.4237], ["N", 0.3333, 0.1667, 0.4237], ["N", 0.5, 0.5, 0.4237], ["N", 0.6667, 0.8333, 0.4237], ["N", 0.5, 0.0, 0.4237], ["N", 0.6667, 0.3333, 0.4237], ["N", 0.8333, 0.6667, 0.4237], ["N", 0.8333, 0.1667, 0.4237], ["Ga", 0.0, 0.5, 0.3814], ["Ga", 0.1667, 0.8333, 0.3814], ["Ga", 0.0, 0.0, 0.3814], ["Ga", 0.1667, 0.3333, 0.3814], ["Ga", 0.3333, 0.6667, 0.3814], ["Ga", 0.3333, 0.1667, 0.3814], ["Ga", 0.5, 0.5, 0.3814], ["Ga", 0.6667, 0.8333, 0.3814], ["Ga", 0.5, 0.0, 0.3814], ["Ga", 0.6667, 0.3333, 0.3814], ["Ga", 0.8333, 0.6667, 0.3814], ["Ga", 0.8333, 0.1667, 0.3814], ["N", 0.1667, 0.6667, 0.3676], ["N", 0.3333, 1.0, 0.3676], ["N", 0.1667, 0.1667, 0.3676], ["N", 0.3333, 0.5, 0.3676], ["N", 0.5, 0.8333, 0.3676], ["N", 0.5, 0.3333, 0.3676], ["N", 0.6667, 0.6667, 0.3676], ["N", 0.8333, 1.0, 0.3676], ["N", 0.6667, 0.1667, 0.3676], ["N", 0.8333, 0.5, 0.3676], ["N", 0.0, 0.8333, 0.3676], ["N", 1.0, 0.3333, 0.3676], ["H", 0.3333, 1.0, 0.3456], ["H", 0.1667, 0.1667, 0.3456], ["H", 0.3333, 0.5, 0.3456], ["H", 0.5, 0.8333, 0.3456], ["H", 0.6667, 0.6667, 0.3456], ["H", 0.6667, 0.1667, 0.3456], ["H", 0.8333, 0.5, 0.3456], ["H", 0.0, 0.8333, 0.3456], ["H", 1.0, 0.3333, 0.3456], ["Ga", 0.0039, 0.5022, 0.0005], ["Ga", 0.168, 0.8351, 0.9994], ["Ga", 0.0038, 0.0028, 0.0002], ["Ga", 0.1756, 0.3389, 1.0], ["Ga", 0.3375, 0.6712, 0.9984], ["Ga", 0.3383, 0.1683, 0.0005], ["Ga", 0.5059, 0.5064, 0.9977], ["Ga", 0.6705, 0.8383, 0.0007], ["Ga", 0.5014, 0.0011, 0.0003], ["Ga", 0.6715, 0.3353, 0.0005], ["Ga", 0.8359, 0.6684, 0.001], ["Ga", 0.8382, 0.168, 0.0014], ["N", 0.1708, 0.6677, 0.0135], ["N", 0.3347, 0.0009, 0.0141], ["N", 0.1727, 0.1707, 0.0139], ["N", 0.3416, 0.507, 0.0132], ["N", 0.5024, 0.8357, 0.0136], ["N", 0.5053, 0.3395, 0.0126], ["N", 0.669, 0.6693, 0.0135], ["N", 0.8371, 0.0022, 0.0146], ["N", 0.6692, 0.1677, 0.0143], ["N", 0.8362, 0.5012, 0.0143], ["N", 0.0013, 0.8355, 0.0142], ["N", 0.0073, 0.3372, 0.0137], ["Ga", 0.1678, 0.6669, 0.0556], ["Ga", 0.3332, 0.9997, 0.0559], ["Ga", 0.1674, 0.1672, 0.0559], ["Ga", 0.3349, 0.5015, 0.0554], ["Ga", 0.4999, 0.8333, 0.0557], ["Ga", 0.5008, 0.3348, 0.0555], ["Ga", 0.6666, 0.6665, 0.0558], ["Ga", 0.8339, 1.0, 0.0563], ["Ga", 0.6667, 0.1664, 0.0561], ["Ga", 0.8337, 0.5001, 0.0562], ["Ga", 0.0004, 0.8338, 0.056], ["Ga", 0.0015, 0.3342, 0.0559], ["N", 0.0, 0.5, 0.0699], ["N", 0.1667, 0.8333, 0.0699], ["N", 0.0, 0.0, 0.0699], ["N", 0.1667, 0.3333, 0.0699], ["N", 0.3333, 0.6667, 0.0699], ["N", 0.3333, 0.1667, 0.0699], ["N", 0.5, 0.5, 0.0699], ["N", 0.6667, 0.8333, 0.0699], ["N", 0.5, 0.0, 0.0699], ["N", 0.6667, 0.3333, 0.0699], ["N", 0.8333, 0.6667, 0.0699], ["N", 0.8333, 0.1667, 0.0699], ["Ga", 0.0, 0.5, 0.1121], ["Ga", 0.1667, 0.8333, 0.1121], ["Ga", 0.0, 0.0, 0.1121], ["Ga", 0.1667, 0.3333, 0.1121], ["Ga", 0.3333, 0.6667, 0.1121], ["Ga", 0.3333, 0.1667, 0.1121], ["Ga", 0.5, 0.5, 0.1121], ["Ga", 0.6667, 0.8333, 0.1121], ["Ga", 0.5, 0.0, 0.1121], ["Ga", 0.6667, 0.3333, 0.1121], ["Ga", 0.8333, 0.6667, 0.1121], ["Ga", 0.8333, 0.1667, 0.1121], ["N", 0.1667, 0.6667, 0.1259], ["N", 0.3333, 1.0, 0.1259], ["N", 0.1667, 0.1667, 0.1259], ["N", 0.3333, 0.5, 0.1259], ["N", 0.5, 0.8333, 0.1259], ["N", 0.5, 0.3333, 0.1259], ["N", 0.6667, 0.6667, 0.1259], ["N", 0.8333, 1.0, 0.1259], ["N", 0.6667, 0.1667, 0.1259], ["N", 0.8333, 0.5, 0.1259], ["N", 0.0, 0.8333, 0.1259], ["N", 1.0, 0.3333, 0.1259], ["Ga", 0.1667, 0.6667, 0.1682], ["Ga", 0.3333, 1.0, 0.1682], ["Ga", 0.1667, 0.1667, 0.1682], ["Ga", 0.3333, 0.5, 0.1682], ["Ga", 0.5, 0.8333, 0.1682], ["Ga", 0.5, 0.3333, 0.1682], ["Ga", 0.6667, 0.6667, 0.1682], ["Ga", 0.8333, 1.0, 0.1682], ["Ga", 0.6667, 0.1667, 0.1682], ["Ga", 0.8333, 0.5, 0.1682], ["Ga", 0.0, 0.8333, 0.1682], ["Ga", 1.0, 0.3333, 0.1682], ["N", 0.0, 0.5, 0.182], ["N", 0.1667, 0.8333, 0.182], ["N", 0.0, 0.0, 0.182], ["N", 0.1667, 0.3333, 0.182], ["N", 0.3333, 0.6667, 0.182], ["N", 0.3333, 0.1667, 0.182], ["N", 0.5, 0.5, 0.182], ["N", 0.6667, 0.8333, 0.182], ["N", 0.5, 0.0, 0.182], ["N", 0.6667, 0.3333, 0.182], ["N", 0.8333, 0.6667, 0.182], ["N", 0.8333, 0.1667, 0.182], ["Ga", 0.0, 0.5, 0.2243], ["Ga", 0.1667, 0.8333, 0.2243], ["Ga", 0.0, 0.0, 0.2243], ["Ga", 0.1667, 0.3333, 0.2243], ["Ga", 0.3333, 0.6667, 0.2243], ["Ga", 0.3333, 0.1667, 0.2243], ["Ga", 0.5, 0.5, 0.2243], ["Ga", 0.6667, 0.8333, 0.2243], ["Ga", 0.5, 0.0, 0.2243], ["Ga", 0.6667, 0.3333, 0.2243], ["Ga", 0.8333, 0.6667, 0.2243], ["Ga", 0.8333, 0.1667, 0.2243], ["N", 0.1667, 0.6667, 0.2381], ["N", 0.3333, 1.0, 0.2381], ["N", 0.1667, 0.1667, 0.2381], ["N", 0.3333, 0.5, 0.2381], ["N", 0.5, 0.8333, 0.2381], ["N", 0.5, 0.3333, 0.2381], ["N", 0.6667, 0.6667, 0.2381], ["N", 0.8333, 1.0, 0.2381], ["N", 0.6667, 0.1667, 0.2381], ["N", 0.8333, 0.5, 0.2381], ["N", 0.0, 0.8333, 0.2381], ["N", 1.0, 0.3333, 0.2381], ["H", 0.3333, 1.0, 0.2601], ["H", 0.1667, 0.1667, 0.2601], ["H", 0.3333, 0.5, 0.2601], ["H", 0.5, 0.8333, 0.2601], ["H", 0.6667, 0.6667, 0.2601], ["H", 0.6667, 0.1667, 0.2601], ["H", 0.8333, 0.5, 0.2601], ["H", 0.0, 0.8333, 0.2601], ["H", 1.0, 0.3333, 0.2601], ["O", 0.2009, 0.421, 0.81], ["Ga", 0.7441, 0.3043, 0.8231], ["Ga", 0.2499, 0.9777, 0.6703], ["O", 0.8252, 0.6549, 0.9607], ["O", 0.6494, 0.4348, 0.7353], ["O", 0.0122, 0.0306, 0.9613], ["O", 0.9752, 0.4951, 0.9602], ["O", 0.1223, 0.9471, 0.8975], ["O", 0.4815, 0.9424, 0.7539], ["O", 0.6924, 0.7949, 0.8441], ["O", 0.3565, 0.6762, 0.9581], ["O", 0.8303, 0.1674, 0.6468], ["Ga", 0.2245, 0.2935, 0.7237], ["O", 0.3333, 0.8875, 0.6895], ["Ga", 0.8358, 0.5152, 0.6571], ["O", 0.5401, 0.1669, 0.9066], ["O", 0.3988, 0.1225, 0.7394], ["Ga", 0.8193, 0.001, 0.8482], ["O", 0.8196, 0.819, 0.9159], ["Ga", 0.1413, 0.6773, 0.8838], ["Ga", 0.9524, 0.8066, 0.7722], ["O", 0.5411, 0.0171, 0.6454], ["O", 0.5027, 0.4113, 0.8675], ["Ga", 0.6507, 0.4972, 0.7746], ["O", 0.901, 0.9222, 0.7543], ["Ga", 0.9943, 0.6683, 0.9461], ["O", 0.6818, 0.8446, 0.9607], ["Ga", 0.3346, 0.3725, 0.8804], ["Ga", 0.8081, 0.7986, 0.6669], ["Ga", 0.8547, 0.0173, 0.7791], ["O", 0.3343, 0.8784, 0.8072], ["Ga", 0.6237, 0.0402, 0.7782], ["Ga", 0.3529, 0.5236, 0.9407], ["O", 0.1379, 0.2817, 0.6899], ["O", 0.1618, 0.8035, 0.854], ["Ga", 0.456, 0.008, 0.7175], ["Sc", 0.0428, 0.3328, 0.8904], ["O", 0.9462, 0.9725, 0.6472], ["O", 0.395, 0.354, 0.7015], ["O", 0.8987, 0.0492, 0.7004], ["O", 0.7914, 0.118, 0.7571], ["Ga", 0.2558, 0.0775, 0.7657], ["O", 0.6101, 0.9845, 0.7017], ["O", 0.9996, 0.5287, 0.6426], ["O", 0.9665, 0.4338, 0.7498], ["O", 0.9446, 0.9571, 0.8649], ["O", 0.6842, 0.2724, 0.8601], ["O", 0.8293, 0.6442, 0.756], ["Ga", 0.1623, 0.6628, 0.662], ["O", 0.9168, 0.3326, 0.8114], ["O", 0.8207, 0.662, 0.6431], ["O", 0.864, 0.5357, 0.6956], ["Ga", 0.6945, 0.6977, 0.9423], ["O", 0.4202, 0.6853, 0.8412], ["O", 0.6656, 0.6338, 0.6905], ["Ga", 0.7845, 0.6889, 0.833], ["Ga", 0.5518, 0.7889, 0.8708], ["O", 0.0235, 0.1564, 0.912], ["O", 0.4189, 0.6546, 0.6971], ["Ga", 0.8363, 0.3214, 0.9456], ["O", 0.541, 0.1777, 0.6935], ["O", 0.8626, 0.3083, 0.9075], ["O", 0.3202, 0.8253, 0.8993], ["Ga", 0.7826, 0.1007, 0.7174], ["O", 0.3068, 0.132, 0.8023], ["Ga", 0.709, 0.1475, 0.8867], ["O", 0.6504, 0.8087, 0.6489], ["Ga", 0.4114, 0.0673, 0.8175], ["O", 0.4885, 0.9992, 0.9605], ["O", 0.4252, 0.447, 0.648], ["O", 0.5235, 0.542, 0.9559], ["O", 0.1273, 0.5249, 0.8648], ["O", 0.3531, 0.1714, 0.9602], ["O", 0.8521, 0.1778, 0.962], ["Ga", 0.5634, 0.7332, 0.8106], ["O", 0.1154, 0.624, 0.8047], ["O", 0.2487, 0.4475, 0.7433], ["Sc", 0.1849, 0.1744, 0.9405], ["Ga", 0.9535, 0.479, 0.7856], ["Ga", 0.9326, 0.7957, 0.8887], ["Ga", 0.5065, 0.2866, 0.7186], ["Ga", 0.1032, 0.0978, 0.8817], ["O", 0.1457, 0.1358, 0.7457], ["O", 0.1256, 0.2536, 0.6393], ["O", 0.9129, 0.8076, 0.7009], ["O", 0.5174, 0.7186, 0.9071], ["O", 0.1596, 0.2711, 0.8596], ["O", 0.9013, 0.1976, 0.8607], ["Ga", 0.5022, 0.1605, 0.9449], ["Ga", 0.2637, 0.597, 0.7209], ["O", 0.2647, 0.4514, 0.906], ["O", 0.3264, 0.6961, 0.6444], ["O", 0.3164, 0.1403, 0.6458], ["O", 0.1736, 0.0558, 0.6929], ["O", 0.1205, 0.549, 0.6942], ["Ga", 0.0362, 0.2693, 0.8273], ["Ga", 0.9739, 0.149, 0.6651], ["O", 0.8341, 0.6448, 0.8655], ["O", 0.0012, 0.6642, 0.907], ["O", 0.9527, 0.7824, 0.8116], ["O", 0.1426, 0.8826, 0.7718], ["Ga", 0.2754, 0.9489, 0.8807], ["Ga", 0.4816, 0.5396, 0.6834], ["Ga", 0.2309, 0.5829, 0.83], ["O", 0.2233, 0.3543, 0.9609], ["O", 0.597, 0.1468, 0.8046], ["Ga", 0.3381, 0.7862, 0.7734], ["O", 0.6705, 0.3085, 0.9601], ["O", 0.9397, 0.0856, 0.8134], ["O", 0.3944, 0.0899, 0.8567], ["Ga", 0.0144, 0.9867, 0.7167], ["O", 0.1458, 0.8132, 0.9611], ["O", 0.287, 0.2081, 0.9008], ["Ga", 0.2682, 0.2641, 0.6644], ["Ga", 0.3346, 0.4723, 0.7795], ["Sc", 0.498, 0.8404, 0.6701], ["O", 0.4542, 0.4109, 0.7728], ["Sc", 0.4821, 0.8546, 0.9302], ["Ga", 0.5209, 0.2615, 0.8754], ["O", 0.6979, 0.3409, 0.645], ["O", 0.6702, 0.915, 0.7948], ["O", 0.8242, 0.2631, 0.6981], ["O", 0.6568, 0.6314, 0.8027], ["O", 0.7703, 0.4501, 0.7983], ["Ga", 0.1334, 0.8008, 0.8138], ["Ga", 0.9438, 0.4415, 0.7123], ["Ga", 0.7844, 0.6203, 0.7173], ["Sc", 0.8435, 0.013, 0.9355], ["O", 0.1543, 0.82, 0.6464], ["Ga", 0.6763, 0.1817, 0.6669], ["O", 0.6784, 0.0156, 0.9162], ["O", 0.2315, 0.7083, 0.7431], ["O", 0.645, 0.9826, 0.8611], ["O", 0.4105, 0.6669, 0.7847]]}, "definitions": "The barrier for holes is the channel's valence edge less the insulator's, and that for electrons is the insulator's conduction edge less the channel's. By our own rule, the glass's valence edge passes over one filled level for every 20 anions, which in oxides usually puts it 0.2 to 0.7 eV under the highest, and with nitrogen can put it further. Its conduction edge passes over up to as many empty levels that are spread over fewer than ten atoms.", "run_times": ["r²SCAN and HSE06 on the channel's crystal (4 atoms): 11 s on 16 vCPUs (Intel Xeon).", "melt, quench and vibrations of the glass with PET-MAD, 6 runs (125 atoms): 2,678 to 3,683 s each on 4 vCPUs (AMD EPYC).", "r²SCAN relaxation of the glass in the DFT code, 6 runs (125 atoms): 161 to 437 s each on 16 vCPUs (AMD EPYC, Intel Xeon).", "levels of the glass in the DFT code, once with HSE06 and twice with dielectric-dependent PBE0, 6 runs (125 atoms): 468 to 979 s each on 16 vCPUs (AMD EPYC, Intel Xeon).", "melt and quench of the insulator on the channel with PET-MAD, 10 runs (302 atoms): 877 to 12,246 s each on 16 vCPUs (AMD EPYC, Intel Xeon).", "r²SCAN relaxation of the stack in the DFT code, 10 runs (392 atoms): 328 to 1,201 s each on 16 vCPUs (AMD EPYC, Intel Xeon)."]}